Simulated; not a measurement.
{"formula": "NaRhBi", "space_group": "P4/nmm", "property": "orbital make-up of the electronic states", "method": {"name": "r²SCAN, with Löwdin's projections of the states", "program": "our DFT code", "known_error": "In our tests on 61 crystals, our DFT code and VASP agreed within 0.05 eV on a centre and 1 point on a share nine times in ten, but another choice of orbitals often changes a share by 10 to 60% of itself, and typically moves a centre by 0.1 eV, or by 0.3 for an early metal's d and 0.7 for a metal's p."}, "notes": ["Our DFT code projects the states on free atoms' orbitals, made orthogonal by Löwdin's method, and our own script averages over energy, so counts and shares are approximate.", "A shell's centre is the mean energy of the middle 80% of its filled states, over all its element's atoms, and its marks are the means around their 10% and 90% points. Its count includes its share of the bonds, so a formally empty shell has one too.", "Energies are from the Fermi level, and states are counted down to −12 eV, or −17 for Bi 6s and Bi 6p. A shell may have gaps between its marks, so its centre is a mean and needn't be a level. Weight in a distant band can pull a mark far out, and the centre too.", "Densities of states are of both spins, and are converged to about 5%, except beside narrow peaks and in dips. Those at the Fermi level are averaged over about 0.1 eV, so beside a steep edge they take in its tail.", "The rest of the states lies in shells that aren't named, such as most elements' outer s, or in no orbital, as between the atoms. Most metals' empty p shells aren't projected on, so their neighbours' counts and shares take in part of that weight.", "These states are calculated without spin–orbit coupling, which would split Bi 6p."], "structure": {"origin_choice": 2, "cell": {"a": 4.347, "c": 7.344}, "sites": [["Na", "2c", 0.25, 0.25, 0.3206], ["Rh", "2a", 0.75, 0.25, 0], ["Bi", "2c", 0.25, 0.25, 0.7791]], "relaxed_in": "r²SCAN", "starting_structure": "a calculated one from the Alexandria database"}, "values": {"filled_shells": {"Rh 4d": {"electrons_per_atom": 8.5, "centre_eV": -2.6, "lower_mark_eV": -4.2, "upper_mark_eV": -1.3}, "Bi 6s": {"electrons_per_atom": 1.7, "centre_eV": -11.63, "lower_mark_eV": -12.1, "upper_mark_eV": -8.3}, "Bi 6p": {"electrons_per_atom": 3.6, "centre_eV": -3.35, "lower_mark_eV": -4.8, "upper_mark_eV": -0.9}}, "states_at_the_fermi_level_per_eV_per_atom": 0.75, "mean_states_per_eV_per_atom_in_ranges_from_the_fermi_level": {"−1.5 to 0 eV": 0.35, "−0.3 to 0 eV": 0.59, "0 to 0.3 eV": 0.87, "0 to 1.5 eV": 0.55}, "shares_at_the_fermi_level_percent": {"Rh 4d": 45, "Bi 6p": 36, "Bi 6s": 3, "the rest": 15}, "states_at_the_fermi_level_per_eV_per_atom_of_its_element": {"Rh 4d": 1.02, "Bi 6s": 0.073, "Bi 6p": 0.8}}, "ground_state": {"method": "r²SCAN", "program": "our DFT code", "energy_above_hull_meV_per_atom": 25, "magnetic_order": "none"}, "notes_on_the_results": {"notes": ["Within 1.5 eV of the Fermi level the density of states, per eV and atom and averaged over about 0.1 eV, is highest (0.91) at +0.20 eV. It stays above half of that from −0.23 to +0.88 eV. Within 1.5 eV of the Fermi level it is lowest (0.20) at −0.60 eV."]}, "run_times": {"this_property": ["Our DFT code, r²SCAN single point with density of states (6 atoms, 320 k-points, 2,025-point k-mesh for the density of states): 51 s on 4 vCPUs (Intel Xeon)."]}}